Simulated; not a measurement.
{"formula": "Zn2(PO4)(OH)", "space_group": "P-1", "property": "lattice thermal conductivity", "of": {"temperature_K": 300}, "method": {"name": "the phonons' Boltzmann equation with three-phonon, four-phonon and isotope scattering, and wave-like tunnelling between branches, on forces from r²SCAN", "program": "The DFT code, phono3py 4.13 and FourPhonon 1.3, with our own scripts for the force constants", "known_error": "In our test of r²SCAN near 300 K on 44 crystals that are bonded in three dimensions, it lay typically 13% above single crystals' measured values and 50% above polycrystals', and one in ten was off by a factor of 2. None of those was a metal or a magnet, or held hydrogen."}, "notes": ["The conductivity is a mean over directions, for the perfect lattice as it is at 0 K, whether or not that survives to this temperature.", "The force constants were fitted to the forces in 142 randomly displaced supercells, with Born charges found by perturbation theory with r²SCAN.", "The strongest bonds set the cubic forces' share, which says little of a loosely held atom.", "The carriers' medians are weighted by the heat that each mode carries, and that of the free path needn't be the product of the other two. These medians follow whichever modes still carry the heat, so more scattering can raise them.", "Branches are counted from the lowest at each wavevector.", "The phonons' mesh has 441 wavevectors, and a listed mode's share of the heat is that of all its equivalent wavevectors together. The modes nearest Γ also stand for the longer waves that the mesh misses, so their shares, and those of the lowest frequencies, depend on the mesh.", "Tunnelling between branches is in the conductivity, and is left out of the shares of the heat and of the medians.", "Hydrogen's zero-point motion is large, and its effect on the force constants is left out. In our test, r²SCAN gave LiH 1.5 times its measured conductivity, and NaH 3 times a pressed pellet's.", "An element's sites are numbered in the order in which the structure lists them.", "Wavevectors q are in the reciprocal axes of the conventional cell.", "The remaining notes are on the crystal's structure and ground state.", "The gap in r²SCAN is typically 20 to 30% too narrow, by our tests."], "structure": {"cell": {"a": 5.539, "b": 5.688, "c": 6.482, "alpha": 77.25, "beta": 77.39, "gamma": 87.05}, "sites": [["Zn", "2i", 0.0276, 0.2371, 0.3101], ["Zn", "2i", 0.3863, 0.7486, 0.0075], ["H", "2i", 0.433, 0.4037, 0.3235], ["P", "2i", 0.1634, 0.2512, 0.7753], ["O", "2i", 0.031, 0.7479, 0.0128], ["O", "2i", 0.0577, 0.1134, 0.6341], ["O", "2i", 0.2246, 0.5098, 0.6499], ["O", "2i", 0.36, 0.3876, 0.2039], ["O", "2i", 0.3997, 0.1208, 0.834]], "relaxed_in": "r²SCAN", "starting_structure": "a measured one from the Crystallography Open Database"}, "values": {"conductivity_W_per_m_K": 3.5, "conductivity_by_axis_W_per_m_K": {"a": 3.9, "b": 4.1, "c": 3.0}, "principal_conductivities_W_per_m_K": [2.3, 4.0, 4.3], "isotopically_pure_conductivity_W_per_m_K": 3.5, "conductivity_in_100_nm_grains_W_per_m_K": 2.3, "conductivity_by_axis_within_one_100_nm_grain_W_per_m_K": {"a": 2.4, "b": 2.8, "c": 2.1}, "frequency_below_which_heat_is_carried_in_100_nm_grains_cm-1": {"50%": 61, "90%": 186}, "percent_of_heat_by_the_lowest_three_branches_in_100_nm_grains": 72, "lattice_thermal_diffusivity_mm2_per_s": 1.4, "isochoric_heat_capacity_MJ_per_m3_K": 2.49, "heat_carriers": {"median_free_path_nm": 36, "median_speed_km_per_s": 2.7, "median_lifetime_ps": 9.7, "percent_of_heat_capacity_that_carries_half_the_heat": 0.43}, "frequency_below_which_heat_is_carried_cm-1": {"50%": 46, "90%": 142}, "percent_of_heat_by_frequency_cm-1": {"0 to 25": 18, "25 to 50": 36, "50 to 75": 23, "75 to 100": 6, "100 to 125": 4, "125 to 150": 3, "150 to 175": 2, "175 to 200": 1, "200 to 225": 1, "over 225": 5}, "percent_of_heat_by_branch": {"1": 35, "2": 28, "3": 19, "4": 2, "5": 2, "6": 1, "7 to 54": 13}, "modes_that_carry_the_most_heat": [{"branch": 1, "at": "q = (0, 1/7, 0)", "equivalent_wavevectors": 2, "frequency_cm-1": 23, "speed_km_per_s": 2.9, "lifetime_ps": 120, "percent_of_heat": 6.3}, {"branch": 2, "at": "q = (1/9, 0, 0)", "equivalent_wavevectors": 2, "frequency_cm-1": 21, "speed_km_per_s": 3.1, "lifetime_ps": 110, "percent_of_heat": 4.9}, {"branch": 3, "at": "q = (1/9, 0, 0)", "equivalent_wavevectors": 2, "frequency_cm-1": 36, "speed_km_per_s": 5.5, "lifetime_ps": 32, "percent_of_heat": 4.6}, {"branch": 1, "at": "q = (1/9, 0, 0)", "equivalent_wavevectors": 2, "frequency_cm-1": 17, "speed_km_per_s": 2.8, "lifetime_ps": 100, "percent_of_heat": 3.9}, {"branch": 2, "at": "q = (0, 1/7, 0)", "equivalent_wavevectors": 2, "frequency_cm-1": 29, "speed_km_per_s": 3.4, "lifetime_ps": 46, "percent_of_heat": 3.4}, {"branch": 2, "at": "q = (0, 0, 1/7)", "equivalent_wavevectors": 2, "frequency_cm-1": 25, "speed_km_per_s": 3.2, "lifetime_ps": 57, "percent_of_heat": 3.2}, {"branch": 1, "at": "q = (0, 0, 1/7)", "equivalent_wavevectors": 2, "frequency_cm-1": 18, "speed_km_per_s": 2.3, "lifetime_ps": 72, "percent_of_heat": 2.1}, {"branch": 3, "at": "q = (0, 1/7, 0)", "equivalent_wavevectors": 2, "frequency_cm-1": 51, "speed_km_per_s": 5.5, "lifetime_ps": 9.0, "percent_of_heat": 1.7}], "heat_capacity_weighted_anharmonic_linewidth_percent_of_frequency": 3.4, "cubic_forces_at_classical_thermal_displacements_percent_of_harmonic": 15, "four_phonon_percent_of_heat_carrying_phonons_scattering": 12, "tunnelling_percent_of_conductivity": 10}, "ground_state": {"method": "r²SCAN", "program": "dft", "energy_above_hull_meV_per_atom": 0, "magnetic_order": "none"}, "notes_on_the_results": {"notes": ["The direction of the lowest principal value lies 28° from the normal to a and b.", "The conductivity would be 13% higher without four-phonon scattering, and unchanged in the relaxation-time approximation.", "Our own correction for the longest sound waves, which phono3py's mesh samples poorly, gives 17% of the conductivity.", "The grains' walls are taken to scatter every phonon. The conductivity in grains includes 0.36 W/(m K) of tunnelling, which was calculated again with the walls' scattering added to the modes' widths. The values by axis within one grain include tunnelling.", "Tunnelling isn't calculated again for the mean values without four-phonon scattering and with one isotope of each element, but is held at 0.35 W/(m K).", "By the fitted force constants, the lowest optical mode at Γ is 94 cm⁻¹, with 67% of its kinetic energy on Zn (48% on Zn2 and 19% on Zn1) and 29% on O (13% on O2); and the lowest mode of the waves that double the cell, at q = (0, 0, 1/2), is 41 cm⁻¹, with 62% of its kinetic energy on Zn (42% on Zn2 and 20% on Zn1) and 28% on O. A mode can be low because its atoms are heavy, so these shares needn't show which atom is held most loosely.", "A separate calculation of its harmonic spectrum, by frozen waves, found no imaginary mode at its own wavevectors."]}, "run_times": {"this_property": ["Drawing of randomly displaced supercells: 2 s on 4 vCPUs (AMD EPYC).", "r²SCAN single point, 88 runs: from 7 s (90 atoms, 4 k-points) to 16 s (90 atoms, 6 k-points) on 16 vCPUs, summing to 14 min.", "r²SCAN single point, 58 runs: from 9 s (54 atoms, 4 k-points) to 21 s (72 atoms, 4 k-points) on 4 vCPUs (AMD EPYC), summing to 15 min.", "r²SCAN DFPT permittivity and Born charges with their ground state (18 atoms, 48 k-points, further k-points of its own for the field's response): 19 s on 16 vCPUs (AMD EPYC).", "phono3py and FourPhonon, phonon Boltzmann transport with three-phonon scattering and randomly sampled four-phonon processes, after a fit of force constants to given forces (18 atoms, 441 three-phonon q-points): 21 min on 16 vCPUs (AMD EPYC).", "Together these used 10 vCPU-hours."]}}